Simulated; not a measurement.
{"formula": "AgTa2S4", "space_group": "P-3m1", "property": "Bader charges", "method": {"name": "r²SCAN+rVV10, with Bader's analysis of the density", "program": "our DFT code", "known_error": "In our tests on over 100 crystals, our DFT code's and VASP's mean charges of an element differed by 0.01 e in the median, and by about 0.3 e at most, in perchlorates, where our DFT code's match a calculation with all the electrons."}, "notes": ["Sites are numbered by element in the order of the structure's list, and are given only where an element's atoms differ by 0.05 e or more.", "A Bader charge is not an oxidation state: in a salt it's usually smaller, and in an alloy it also counts how the atoms share the space.", "Our own script averages the atoms' charges, and gives any maximum of the density on a bond between two like atoms of a non-metal or metalloid to those atoms.", "Electrons between the atoms, as in an electride, count as an atom's unless the density has a maximum there.", "The values leave out spin–orbit coupling."], "caution": "The crystal's structure or ground state is in some doubt; see the notes after the results.", "values": {"mean_charges_e": {"Ag": 0.5, "Ta": 1.75, "S": -1.0}, "charges_of_unlike_sites_e": {"S1": -1.07, "S2": -0.93}, "mean_basin_volumes_Å3": {"Ag": 17.5, "Ta": 13.0, "S": 20.9}}, "structure": {"cell": {"a": 3.358, "c": 13.026}, "sites": [["Ag", "1a", 0, 0, 0], ["Ta", "2c", 0, 0, 0.2721], ["S", "2d", "1/3", "2/3", 0.1515], ["S", "2d", "1/3", "2/3", 0.3875]], "relaxed_in": "r²SCAN+rVV10", "starting_structure": "a calculated one from the Materials Project"}, "ground_state": {"method": "r²SCAN+rVV10", "program": "our DFT code", "energy_above_hull_meV_per_atom": 48, "magnetic_order": "none"}, "notes_on_the_results": {"notes": ["The remaining notes are on the crystal's structure and ground state.", "Another structure of this formula, one built by analogy with a form of AgNb₂S₄, in space group P3m1, lies 24 meV per atom below the crystal."]}, "run_times": {"this_property": ["Our DFT code, r²SCAN+rVV10 single point with Bader charges (7 atoms, 900 k-points): 21 s on 4 vCPUs (Intel Xeon)."]}}